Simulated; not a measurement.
{"material": "amorphous BNbO₄ on Si", "family": "amorphous insulators on silicon, germanium and other cubic channels", "design": {"channel": "Si", "host": "B", "guest": "Nb", "share": 0.5, "nitrogen": 0}, "what": "one periodic stack of amorphous BNbO₄ and Si(001), with two interfaces", "formula": "Nb20B20O96Si88", "method": "A stack is periodic, with two abrupt interfaces on Si(001), and has no native oxide, interlayer, hydrogen or fixed charge. The insulator has just enough extra anions to take the electrons of the faces' cut bonds. The insulator was melted and quenched between the faces by the learned potential PET-MAD, with every mass set to 25 u, under restraints that keep the channel whole, its back bonds free of anions, the anions apart and the film unpolarised. Then r²SCAN relaxed it for up to about eight steps at one k-point, with the channel's inner planes held, and lined up the two sides by the potentials at their atoms. The insulator's edges are medians over 6 cells of the glass alone, which PET-MAD quenched and r²SCAN relaxed. They are from PBE0 with 1/ε∞ of exact exchange, in one snapshot of PET-MAD's zero-point and 300 K vibrations. The channel's edges are HSE06's at r²SCAN's lattice, with the valence edge raised as spin–orbit coupling raises r²SCAN's. The code is our DFT code, but for the channel's lattice and spin–orbit shift and the glass's ε∞, which are VASP's.", "check_against_measurements": {"summary": "This method failed its check, against internal photoemission from one group on 12 channels and photoemission from seven groups on silicon. Between channels, a change in the insulator's conduction edge over the channel's valence edge was 0.68 eV off (root mean square), where 0.5 was allowed and predicting no change gives 0.70. A change of insulator was 0.69 eV off for electrons, against 0.64, and 0.87 for holes, against 0.92. Without silica, both were about twice as far off as predicting no change. Against internal photoemission, the conduction edges of insulators other than silica lay 0.5 eV too low on silicon, on average, and 0.5 eV too high on germanium. Barriers for holes were 0.7 eV too high on average, and Al₂O₃'s and HfO₂'s on silicon 0.9 to 2.3 eV too high. Nine of the alloy channels weren't compared, SiGe among them. The channel's gap, which the barrier for electrons subtracts, is unchecked, as are the density, the permittivity and the bonds.", "properties": {}}, "caveats": ["The potential feels no long-range field, and it sets where the ions near the interface end up, and so the interface's dipole. Melting eight pairs again in r²SCAN moved their mean barriers by up to 0.7 eV, and the standard errors leave that out.", "A stack has a gap if r²SCAN gives it over 0.3 eV at its one k-point. The others are averaged in, and the mean is unsound if they are the majority.", "By our own rule, a cell is partly crystallised if its cations' strongest Bragg peak is over half a perfect crystal's. Glassy ones have 0.15 to 0.4 of it, and some lie between.", "The hybrid's gaps of these glasses can miss those of real films by about 2 eV either way. Silica's is 9.9 eV against a measured 8.9 (Afanas'ev and Stesmans, 2000)."], "this_stack": {"electron_barrier_ev": 0.46, "hole_barrier_ev": 4.439, "r2scan_gap_at_one_k_point_ev": 0.085}, "mean_of_all_stacks": {"electron_barrier_ev": 0.544, "hole_barrier_ev": 4.355, "percent_with_a_gap": 50.0}, "partly_crystallised": false, "strongest_bragg_peak_of_the_cations": 0.18, "mean_atom_of_the_channel_faces": {"bonds_to_insulator_anions": 2.0, "bonds_to_insulator_cations": 0.0, "bonds_along_the_face": 0.0, "share_with_under_four_bonds": 0.0}, "largest_force_left_ev_angstrom": 0.156, "quench_ps": 13.8, "structure_from_learned_potential": {"lattice_angstrom": [[10.88, 0.0, 0.0], [0.0, 10.88, 0.0], [0.0, 0.0, 35.634]], "sites_fractional": [["Si", 0.0199, 0.0261, 0.3825], ["Si", 0.2325, 0.2269, 0.3837], ["Si", 0.0248, 0.5348, 0.3811], ["Si", 0.2377, 0.7331, 0.3804], ["Si", 0.5179, 0.011, 0.3811], ["Si", 0.7212, 0.2191, 0.3845], ["Si", 0.5186, 0.5259, 0.375], ["Si", 0.7438, 0.7182, 0.3808], ["Si", 0.1261, 0.3758, 0.347], ["Si", 0.3753, 0.123, 0.3444], ["Si", 0.1254, 0.8791, 0.3452], ["Si", 0.3728, 0.6294, 0.34], ["Si", 0.6255, 0.3681, 0.3444], ["Si", 0.8731, 0.1276, 0.3453], ["Si", 0.6358, 0.8735, 0.3455], ["Si", 0.8828, 0.6249, 0.3399], ["Si", 0.999, 0.2539, 0.307], ["Si", 0.2509, 0.9995, 0.3058], ["Si", 0.0037, 0.7564, 0.3047], ["Si", 0.248, 0.4965, 0.3055], ["Si", 0.4979, 0.2493, 0.3057], ["Si", 0.7536, 0.0004, 0.306], ["Si", 0.5046, 0.7557, 0.3053], ["Si", 0.751, 0.4955, 0.3055], ["Si", 0.125, 0.125, 0.2671], ["Si", 0.375, 0.375, 0.2671], ["Si", 0.125, 0.625, 0.2671], ["Si", 0.375, 0.875, 0.2671], ["Si", 0.625, 0.125, 0.2671], ["Si", 0.875, 0.375, 0.2671], ["Si", 0.625, 0.625, 0.2671], ["Si", 0.875, 0.875, 0.2671], ["Si", 0.0, 0.0, 0.229], ["Si", 0.25, 0.25, 0.229], ["Si", 0.0, 0.5, 0.229], ["Si", 0.25, 0.75, 0.229], ["Si", 0.5, 0.0, 0.229], ["Si", 0.75, 0.25, 0.229], ["Si", 0.5, 0.5, 0.229], ["Si", 0.75, 0.75, 0.229], ["Si", 0.125, 0.375, 0.1908], ["Si", 0.375, 0.125, 0.1908], ["Si", 0.125, 0.875, 0.1908], ["Si", 0.375, 0.625, 0.1908], ["Si", 0.625, 0.375, 0.1908], ["Si", 0.875, 0.125, 0.1908], ["Si", 0.625, 0.875, 0.1908], ["Si", 0.875, 0.625, 0.1908], ["Si", 0.0, 0.25, 0.1527], ["Si", 0.25, 0.0, 0.1527], ["Si", 0.0, 0.75, 0.1527], ["Si", 0.25, 0.5, 0.1527], ["Si", 0.5, 0.25, 0.1527], ["Si", 0.75, 0.0, 0.1527], ["Si", 0.5, 0.75, 0.1527], ["Si", 0.75, 0.5, 0.1527], ["Si", 0.125, 0.125, 0.1145], ["Si", 0.375, 0.375, 0.1145], ["Si", 0.125, 0.625, 0.1145], ["Si", 0.375, 0.875, 0.1145], ["Si", 0.625, 0.125, 0.1145], ["Si", 0.875, 0.375, 0.1145], ["Si", 0.625, 0.625, 0.1145], ["Si", 0.875, 0.875, 0.1145], ["Si", 0.002, 0.9944, 0.0764], ["Si", 0.2486, 0.2538, 0.0769], ["Si", 0.992, 0.5007, 0.0768], ["Si", 0.2519, 0.7507, 0.0767], ["Si", 0.4971, 0.9997, 0.0761], ["Si", 0.7521, 0.2527, 0.0749], ["Si", 0.5026, 0.4961, 0.0754], ["Si", 0.7428, 0.7567, 0.0755], ["Si", 0.1136, 0.371, 0.0398], ["Si", 0.3773, 0.1322, 0.0395], ["Si", 0.1324, 0.8759, 0.0374], ["Si", 0.3693, 0.6177, 0.0395], ["Si", 0.633, 0.3822, 0.0343], ["Si", 0.8714, 0.1133, 0.039], ["Si", 0.6066, 0.8695, 0.0351], ["Si", 0.8673, 0.6285, 0.039], ["Si", 0.0172, 0.2181, 0.003], ["Si", 0.2372, 0.029, 0.0009], ["Si", 0.0235, 0.7219, 0.0047], ["Si", 0.2217, 0.5118, 0.0034], ["Si", 0.527, 0.2286, 0.001], ["Si", 0.7226, 0.0122, 0.0006], ["Si", 0.4856, 0.7276, 0.9955], ["Si", 0.7207, 0.5474, 0.9953], ["O", 0.118, 0.5575, 0.7741], ["B", 0.9477, 0.9978, 0.4577], ["O", 0.3521, 0.0756, 0.6018], ["B", 0.6805, 0.7446, 0.6921], ["O", 0.246, 0.9767, 0.8841], ["O", 0.1826, 0.2134, 0.6515], ["O", 0.9283, 0.8146, 0.5595], ["B", 0.3095, 0.278, 0.46], ["Nb", 0.9984, 0.8098, 0.517], ["B", 0.2388, 0.0091, 0.8479], ["O", 0.1785, 0.7737, 0.5245], ["O", 0.9081, 0.8806, 0.9144], ["O", 0.4364, 0.271, 0.7582], ["Nb", 0.6531, 0.2408, 0.6405], ["O", 0.84, 0.6116, 0.7916], ["Nb", 0.5769, 0.8733, 0.8656], ["B", 0.5271, 0.7815, 0.7922], ["Nb", 0.1565, 0.6011, 0.8702], ["O", 0.1112, 0.8912, 0.9433], ["O", 0.5044, 0.9491, 0.5744], ["O", 0.2015, 0.2663, 0.778], ["Nb", 0.856, 0.4795, 0.9078], ["O", 0.6913, 0.8805, 0.9057], ["O", 0.5866, 0.6704, 0.68], ["B", 0.4429, 0.7372, 0.4992], ["B", 0.4283, 0.8894, 0.5491], ["O", 0.7115, 0.7926, 0.8345], ["O", 0.4661, 0.7801, 0.5346], ["O", 0.9146, 0.1401, 0.9106], ["O", 0.9981, 0.8531, 0.792], ["Nb", 0.1127, 0.3962, 0.7526], ["O", 0.9779, 0.7002, 0.7308], ["O", 0.7118, 0.2463, 0.7531], ["O", 0.4348, 0.8229, 0.4708], ["B", 0.8838, 0.2383, 0.9338], ["O", 0.6583, 0.8641, 0.7031], ["O", 0.123, 0.618, 0.991], ["O", 0.792, 0.2419, 0.6193], ["O", 0.1284, 0.127, 0.9904], ["O", 0.774, 0.5626, 0.8689], ["O", 0.4545, 0.9405, 0.4164], ["O", 0.6624, 0.5746, 0.4648], ["Nb", 0.3686, 0.3626, 0.9274], ["B", 0.6242, 0.1457, 0.8367], ["O", 0.8246, 0.4085, 0.4724], ["O", 0.9243, 0.3523, 0.8656], ["Nb", 0.7001, 0.6262, 0.8246], ["B", 0.2092, 0.8951, 0.5276], ["O", 0.3676, 0.5279, 0.6654], ["Nb", 0.2842, 0.8661, 0.9251], ["O", 0.7953, 0.694, 0.6947], ["O", 0.3746, 0.3904, 0.8247], ["O", 0.6027, 0.6359, 0.9848], ["O", 0.747, 0.1786, 0.8384], ["O", 0.1808, 0.4015, 0.7036], ["B", 0.3984, 0.8456, 0.4351], ["O", 0.5713, 0.4572, 0.7292], ["O", 0.5598, 0.1228, 0.6122], ["O", 0.581, 0.6923, 0.7768], ["O", 0.1272, 0.1249, 0.3943], ["O", 0.7362, 0.0385, 0.7368], ["Nb", 0.9063, 0.1569, 0.858], ["Nb", 0.292, 0.3613, 0.6639], ["B", 0.7423, 0.3339, 0.455], ["O", 0.3066, 0.5134, 0.8977], ["O", 0.2513, 0.1879, 0.4805], ["O", 0.6261, 0.6253, 0.3835], ["O", 0.9625, 0.3517, 0.7503], ["O", 0.688, 0.1835, 0.6897], ["O", 0.0569, 0.2226, 0.8378], ["O", 0.2016, 0.7251, 0.9043], ["O", 0.9568, 0.9695, 0.4199], ["O", 0.4387, 0.8515, 0.8929], ["O", 0.8706, 0.8837, 0.7183], ["O", 0.3807, 0.3632, 0.477], ["B", 0.9957, 0.8491, 0.9409], ["O", 0.4372, 0.303, 0.6783], ["O", 0.7787, 0.27, 0.4235], ["Nb", 0.0981, 0.1781, 0.5061], ["O", 0.5038, 0.4093, 0.8917], ["O", 0.2915, 0.6225, 0.8375], ["O", 0.3964, 0.7657, 0.961], ["O", 0.8066, 0.7151, 0.422], ["O", 0.3013, 0.3508, 0.6076], ["B", 0.0372, 0.9361, 0.8181], ["O", 0.0394, 0.6732, 0.8383], ["Nb", 0.5872, 0.3472, 0.771], ["O", 0.9492, 0.2669, 0.965], ["Nb", 0.9967, 0.6794, 0.7851], ["O", 0.311, 0.9899, 0.9633], ["O", 0.3054, 0.7797, 0.4188], ["O", 0.9069, 0.9099, 0.4816], ["Nb", 0.2307, 0.1957, 0.6018], ["O", 0.0112, 0.5373, 0.908], ["O", 0.4627, 0.4919, 0.4163], ["B", 0.7546, 0.9302, 0.7182], ["O", 0.6215, 0.3365, 0.4657], ["O", 0.951, 0.7698, 0.9677], ["O", 0.6287, 0.1239, 0.99], ["O", 0.9822, 0.1108, 0.4704], ["O", 0.1124, 0.9718, 0.5192], ["O", 0.7899, 0.5328, 0.9548], ["Nb", 0.8406, 0.5771, 0.4574], ["O", 0.1249, 0.4313, 0.8484], ["B", 0.0424, 0.3431, 0.8507], ["Nb", 0.5121, 0.4796, 0.4662], ["O", 0.3195, 0.9428, 0.5391], ["O", 0.7776, 0.9594, 0.9616], ["O", 0.2792, 0.2521, 0.9067], ["O", 0.2776, 0.4397, 0.9681], ["O", 0.5422, 0.6535, 0.8561], ["O", 0.621, 0.4207, 0.6443], ["O", 0.9504, 0.0053, 0.8375], ["O", 0.6154, 0.4662, 0.8087], ["O", 0.1355, 0.6306, 0.3926], ["O", 0.0496, 0.327, 0.5059], ["B", 0.8853, 0.759, 0.7134], ["O", 0.6167, 0.1154, 0.3953], ["O", 0.3155, 0.0979, 0.8325], ["O", 0.5463, 0.2143, 0.8154], ["O", 0.5862, 0.0435, 0.8557], ["O", 0.9476, 0.5089, 0.4188], ["O", 0.1588, 0.9534, 0.8233], ["Nb", 0.3474, 0.239, 0.8042], ["O", 0.4822, 0.8678, 0.8117], ["O", 0.1227, 0.1786, 0.5631], ["O", 0.7952, 0.3166, 0.9222], ["O", 0.9332, 0.6534, 0.4932], ["O", 0.4749, 0.2783, 0.9618], ["B", 0.7921, 0.9053, 0.9273], ["Nb", 0.531, 0.5063, 0.6797], ["B", 0.4747, 0.0479, 0.5957], ["O", 0.2958, 0.2802, 0.4215], ["Nb", 0.4273, 0.5218, 0.8584], ["B", 0.7137, 0.1549, 0.7259], ["O", 0.4391, 0.6139, 0.4925]]}, "structure_after_r2scan": {"lattice_angstrom": [[10.88, 0.0, 0.0], [0.0, 10.88, 0.0], [0.0, 0.0, 35.634]], "sites_fractional": [["Si", 0.0186, 0.0258, 0.381], ["Si", 0.2281, 0.2282, 0.3843], ["Si", 0.0205, 0.539, 0.3818], ["Si", 0.2342, 0.7355, 0.3792], ["Si", 0.5149, 0.0138, 0.3805], ["Si", 0.7164, 0.2219, 0.3838], ["Si", 0.5145, 0.5287, 0.3742], ["Si", 0.7385, 0.7211, 0.3796], ["Si", 0.1226, 0.378, 0.3481], ["Si", 0.3719, 0.1259, 0.3448], ["Si", 0.1235, 0.8801, 0.344], ["Si", 0.37, 0.6317, 0.3392], ["Si", 0.6214, 0.3698, 0.3443], ["Si", 0.8708, 0.1304, 0.3453], ["Si", 0.6316, 0.8757, 0.3451], ["Si", 0.8799, 0.6266, 0.34], ["Si", 0.9991, 0.2545, 0.307], ["Si", 0.251, 0.0004, 0.3055], ["Si", 0.0025, 0.7552, 0.3043], ["Si", 0.2462, 0.4957, 0.3056], ["Si", 0.4967, 0.2488, 0.3054], ["Si", 0.753, 0.0009, 0.3059], ["Si", 0.504, 0.7557, 0.3048], ["Si", 0.75, 0.4956, 0.3055], ["Si", 0.125, 0.125, 0.2671], ["Si", 0.375, 0.375, 0.2671], ["Si", 0.125, 0.625, 0.2671], ["Si", 0.375, 0.875, 0.2671], ["Si", 0.625, 0.125, 0.2671], ["Si", 0.875, 0.375, 0.2671], ["Si", 0.625, 0.625, 0.2671], ["Si", 0.875, 0.875, 0.2671], ["Si", 0.0, 0.0, 0.229], ["Si", 0.25, 0.25, 0.229], ["Si", 0.0, 0.5, 0.229], ["Si", 0.25, 0.75, 0.229], ["Si", 0.5, 0.0, 0.229], ["Si", 0.75, 0.25, 0.229], ["Si", 0.5, 0.5, 0.229], ["Si", 0.75, 0.75, 0.229], ["Si", 0.125, 0.375, 0.1908], ["Si", 0.375, 0.125, 0.1908], ["Si", 0.125, 0.875, 0.1908], ["Si", 0.375, 0.625, 0.1908], ["Si", 0.625, 0.375, 0.1908], ["Si", 0.875, 0.125, 0.1908], ["Si", 0.625, 0.875, 0.1908], ["Si", 0.875, 0.625, 0.1908], ["Si", 0.0, 0.25, 0.1527], ["Si", 0.25, 0.0, 0.1527], ["Si", 0.0, 0.75, 0.1527], ["Si", 0.25, 0.5, 0.1527], ["Si", 0.5, 0.25, 0.1527], ["Si", 0.75, 0.0, 0.1527], ["Si", 0.5, 0.75, 0.1527], ["Si", 0.75, 0.5, 0.1527], ["Si", 0.125, 0.125, 0.1145], ["Si", 0.375, 0.375, 0.1145], ["Si", 0.125, 0.625, 0.1145], ["Si", 0.375, 0.875, 0.1145], ["Si", 0.625, 0.125, 0.1145], ["Si", 0.875, 0.375, 0.1145], ["Si", 0.625, 0.625, 0.1145], ["Si", 0.875, 0.875, 0.1145], ["Si", 0.0029, 0.9945, 0.0767], ["Si", 0.2515, 0.2517, 0.0773], ["Si", 0.9953, 0.4982, 0.0767], ["Si", 0.2542, 0.7492, 0.0767], ["Si", 0.4998, 0.9974, 0.0763], ["Si", 0.7505, 0.2551, 0.0751], ["Si", 0.5056, 0.4942, 0.0751], ["Si", 0.746, 0.754, 0.0756], ["Si", 0.1212, 0.371, 0.0398], ["Si", 0.3811, 0.1309, 0.04], ["Si", 0.1341, 0.875, 0.0378], ["Si", 0.3752, 0.6178, 0.0395], ["Si", 0.6331, 0.3803, 0.0319], ["Si", 0.874, 0.1192, 0.0405], ["Si", 0.6148, 0.8711, 0.0351], ["Si", 0.8714, 0.6264, 0.0388], ["Si", 0.0225, 0.2192, 0.0045], ["Si", 0.239, 0.029, 0.0025], ["Si", 0.0294, 0.7194, 0.0055], ["Si", 0.2298, 0.5116, 0.0034], ["Si", 0.5255, 0.2239, 0.9992], ["Si", 0.7297, 0.0187, 0.0023], ["Si", 0.499, 0.726, 0.9975], ["Si", 0.73, 0.5446, 0.9944], ["O", 0.1223, 0.5832, 0.7682], ["B", 0.9406, 0.9957, 0.4546], ["O", 0.3885, 0.1531, 0.5901], ["B", 0.6526, 0.7183, 0.6936], ["O", 0.2845, 0.9807, 0.8857], ["O", 0.1906, 0.1951, 0.6514], ["O", 0.8636, 0.8327, 0.5577], ["B", 0.292, 0.2942, 0.4614], ["Nb", 0.9566, 0.8192, 0.5196], ["B", 0.2714, 0.0104, 0.8495], ["O", 0.1294, 0.7875, 0.5364], ["O", 0.9287, 0.8897, 0.9163], ["O", 0.4671, 0.2085, 0.7544], ["Nb", 0.6819, 0.2474, 0.6285], ["O", 0.8459, 0.6449, 0.7949], ["Nb", 0.5996, 0.894, 0.87], ["B", 0.5353, 0.7833, 0.7983], ["Nb", 0.1666, 0.6084, 0.8695], ["O", 0.1339, 0.8725, 0.9421], ["O", 0.4839, 0.9658, 0.5699], ["O", 0.2177, 0.2554, 0.7745], ["Nb", 0.876, 0.4744, 0.9079], ["O", 0.7158, 0.9181, 0.9084], ["O", 0.5722, 0.6338, 0.68], ["B", 0.4153, 0.7521, 0.4993], ["B", 0.3913, 0.9031, 0.5515], ["O", 0.697, 0.7715, 0.8459], ["O", 0.4193, 0.7926, 0.5357], ["O", 0.9327, 0.1374, 0.9143], ["O", 0.027, 0.8731, 0.7905], ["Nb", 0.1118, 0.4062, 0.7666], ["O", 0.9591, 0.7274, 0.7313], ["O", 0.7207, 0.2401, 0.74], ["O", 0.4089, 0.8419, 0.4721], ["B", 0.8978, 0.2387, 0.9353], ["O", 0.6156, 0.8378, 0.7], ["O", 0.1292, 0.6165, 0.9915], ["O", 0.8101, 0.2874, 0.6046], ["O", 0.1281, 0.123, 0.9904], ["O", 0.7908, 0.541, 0.8679], ["O", 0.4532, 0.9468, 0.4168], ["O", 0.6492, 0.586, 0.4637], ["Nb", 0.3418, 0.3393, 0.927], ["B", 0.6519, 0.1539, 0.8374], ["O", 0.8085, 0.4184, 0.4713], ["O", 0.9616, 0.3418, 0.8691], ["Nb", 0.7059, 0.6071, 0.8251], ["B", 0.1643, 0.9073, 0.5378], ["O", 0.3414, 0.5197, 0.6689], ["Nb", 0.3081, 0.8679, 0.9275], ["O", 0.771, 0.6826, 0.701], ["O", 0.4137, 0.3862, 0.8053], ["O", 0.6132, 0.635, 0.9836], ["O", 0.7788, 0.1699, 0.8394], ["O", 0.1564, 0.3931, 0.7128], ["B", 0.3883, 0.8567, 0.4347], ["O", 0.5442, 0.4369, 0.7296], ["O", 0.5983, 0.1241, 0.5999], ["O", 0.5839, 0.6901, 0.7831], ["O", 0.1254, 0.1229, 0.3947], ["O", 0.6666, 0.0386, 0.7205], ["Nb", 0.9329, 0.1488, 0.8616], ["Nb", 0.2524, 0.3569, 0.6705], ["B", 0.7274, 0.3437, 0.4533], ["O", 0.2799, 0.4789, 0.8907], ["O", 0.2202, 0.2197, 0.4834], ["O", 0.6246, 0.624, 0.3839], ["O", 0.9603, 0.3668, 0.7663], ["O", 0.7341, 0.1853, 0.6761], ["O", 0.0726, 0.2116, 0.8339], ["O", 0.2325, 0.7285, 0.8981], ["O", 0.9554, 0.9618, 0.4176], ["O", 0.4705, 0.8419, 0.8967], ["O", 0.8208, 0.8884, 0.7178], ["O", 0.3669, 0.3786, 0.4776], ["B", 0.0137, 0.8435, 0.9413], ["O", 0.403, 0.303, 0.6831], ["O", 0.7692, 0.2755, 0.4232], ["Nb", 0.071, 0.1768, 0.5078], ["O", 0.4615, 0.3522, 0.8843], ["O", 0.2981, 0.6025, 0.8333], ["O", 0.4083, 0.7674, 0.9629], ["O", 0.7991, 0.7227, 0.4214], ["O", 0.2497, 0.3812, 0.6139], ["B", 0.0686, 0.9387, 0.8205], ["O", 0.0538, 0.6826, 0.836], ["Nb", 0.6068, 0.3299, 0.7676], ["O", 0.9558, 0.276, 0.9668], ["Nb", 0.005, 0.7009, 0.7833], ["O", 0.317, 0.9925, 0.9646], ["O", 0.3013, 0.7872, 0.4171], ["O", 0.8897, 0.9137, 0.479], ["Nb", 0.2324, 0.2174, 0.6006], ["O", 0.0311, 0.5417, 0.9045], ["O", 0.4513, 0.5016, 0.4153], ["B", 0.7011, 0.9219, 0.712], ["O", 0.6056, 0.3482, 0.4626], ["O", 0.9632, 0.7652, 0.967], ["O", 0.6309, 0.1219, 0.9875], ["O", 0.9785, 0.1075, 0.4667], ["O", 0.0721, 0.9854, 0.5258], ["O", 0.8035, 0.5316, 0.9535], ["Nb", 0.8283, 0.5864, 0.4567], ["O", 0.1204, 0.4261, 0.8274], ["B", 0.0571, 0.3342, 0.8435], ["Nb", 0.4989, 0.4932, 0.4652], ["O", 0.2754, 0.9531, 0.5503], ["O", 0.8077, 0.9686, 0.9663], ["O", 0.2291, 0.2356, 0.9156], ["O", 0.2849, 0.4496, 0.9659], ["O", 0.55, 0.5773, 0.8534], ["O", 0.592, 0.396, 0.6409], ["O", 0.9831, 0.9959, 0.8437], ["O", 0.6788, 0.4521, 0.7968], ["O", 0.1322, 0.6346, 0.3927], ["O", 0.9841, 0.3043, 0.5141], ["B", 0.8528, 0.7657, 0.7161], ["O", 0.6143, 0.1168, 0.395], ["O", 0.3417, 0.1007, 0.8325], ["O", 0.5836, 0.2232, 0.814], ["O", 0.599, 0.0636, 0.858], ["O", 0.9441, 0.5178, 0.4203], ["O", 0.1902, 0.9504, 0.8261], ["Nb", 0.3664, 0.22, 0.7951], ["O", 0.4973, 0.8751, 0.8165], ["O", 0.1223, 0.1891, 0.5644], ["O", 0.8097, 0.3136, 0.9205], ["O", 0.9112, 0.6602, 0.4956], ["O", 0.4584, 0.2622, 0.9603], ["B", 0.8172, 0.9243, 0.9307], ["Nb", 0.5013, 0.4749, 0.6793], ["B", 0.49, 0.0786, 0.5861], ["O", 0.2884, 0.2816, 0.4228], ["Nb", 0.413, 0.4805, 0.8517], ["B", 0.7087, 0.1522, 0.7119], ["O", 0.4236, 0.6305, 0.491]]}, "definitions": "The barrier for holes is the channel's valence edge less the insulator's, and that for electrons is the insulator's conduction edge less the channel's. By our own rule, the glass's valence edge passes over one filled level for every 20 anions, which in oxides usually puts it 0.2 to 0.7 eV under the highest, and with nitrogen can put it further. Its conduction edge passes over up to as many empty levels that are spread over fewer than ten atoms.", "run_times": ["r²SCAN and HSE06 on the channel's crystal in our DFT code (8 atoms): 26 s on 16 vCPUs (Intel Xeon).", "melt, quench and vibrations of the glass with PET-MAD, 6 runs (108 atoms): 1,906 to 2,306 s each on 4 vCPUs (AMD EPYC).", "r²SCAN relaxation of the glass in our DFT code, 6 runs (108 atoms): 277 to 721 s each on 16 vCPUs (AMD EPYC, Intel Xeon).", "levels of the glass in our DFT code, once with HSE06 and twice with dielectric-dependent PBE0, 6 runs (108 atoms): 418 to 646 s each on 16 vCPUs (AMD EPYC, Intel Xeon).", "melt and quench of the insulator on the channel with PET-MAD, 10 runs (224 atoms): 628 to 1,388 s each on 16 vCPUs (AMD EPYC, Intel Xeon).", "r²SCAN relaxation of the stack in our DFT code, 10 runs (224 atoms): 188 to 330 s each on 16 vCPUs (Intel Xeon)."]}